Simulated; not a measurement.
{"formula": "CeTiO3Br", "space_group": "C2/m", "property": "electric field gradients and quadrupole couplings", "method": {"name": "r²SCAN+U (U = 1 eV on Ce and 1.4 eV on Ti)", "program": "dft", "known_error": "In our tests on 74 crystals, none a known magnet or with a U, 83 quadrupole couplings lay typically 10% from the measured ones, but small ones can be far off, and in four salts with nearly degenerate d orbitals Fe's Mössbauer splittings were mostly 1.6 to 3 times too large."}, "notes": ["The gradients are for atoms at rest. Vzz is the tensor's principal value of largest size. A coupling is the size of eQVzz/h, for the isotope's tabulated quadrupole moment Q (Stone, IAEA, INDC(NDS)-0833, 2021). A site's number counts its element's sites in the structure's order.", "Spin–orbit coupling is left out, which can move the gradients at and beside Ce. In our tests it moved some heavy elements' by next to nothing, and Bi's in Bi₂Se₃ by over half.", "The gradients are those of the magnetic state, whose order, uneven filling of the orbitals or slight distortion can give a site a gradient or an asymmetry that the structure's symmetry forbids. Where it makes a site's atoms differ, the largest is given. An NQR line leaves out the hyperfine field of that order, which would split it.", "The remaining notes are on the crystal's structure and ground state.", "In our tests on UO₂, CeO₂ and CeF₃, the gap in r²SCAN+U was about 1 to 3 eV too narrow (against the measured gaps in Chen and Kaltsoyannis, J. Phys. Chem. C 126, 11426, 2022; Lukens et al., Chemical Science, 2023; and Itoh et al., Journal of Luminescence, 2009).", "r²SCAN+U can choose the wrong magnetic order, or give one to a crystal that really has none."], "caution": "Some of these results are doubtful; see the notes after them.", "values": {"sites": {"Ce": {"Vzz_1e21_V_per_m2": null}, "Ti": {"Vzz_1e21_V_per_m2": 5.84, "asymmetry": 0.34, "isotope": "49Ti", "quadrupole_coupling_size_MHz": 34.9, "highest_NQR_line_MHz": 7.38}, "O1": {"Vzz_1e21_V_per_m2": 3.01, "asymmetry": 0.65, "isotope": "17O", "quadrupole_coupling_size_MHz": 1.86, "highest_NQR_line_MHz": 0.523}, "O2": {"Vzz_1e21_V_per_m2": 0.62, "asymmetry": 0.91, "isotope": "17O", "quadrupole_coupling_size_MHz": 0.384, "highest_NQR_line_MHz": 0.103}, "O3": {"Vzz_1e21_V_per_m2": -0.67, "asymmetry": 0.2, "isotope": "17O", "quadrupole_coupling_size_MHz": 0.414, "highest_NQR_line_MHz": 0.123}, "Br": {"Vzz_1e21_V_per_m2": -3.55, "asymmetry": 0.94, "Vzz_axis": "along b", "isotope": "79Br", "quadrupole_coupling_size_MHz": 26.5, "highest_NQR_line_MHz": 15.1}}}, "structure": {"cell": {"a": 9.847, "b": 4.016, "c": 10.891, "beta": 105.89}, "sites": [["Ce", "4i", 0.2222, 0, 0.2224], ["Ti", "4i", 0.3766, 0, 0.5579], ["O", "4i", 0.1695, 0, 0.4452], ["O", "4i", 0.344, 0, 0.7193], ["O", "4i", 0.4263, 0, 0.3884], ["Br", "4i", 0.1091, 0, 0.8997]], "relaxed_in": "r²SCAN+U (U = 1 eV on Ce and 1.4 eV on Ti)", "starting_structure": "a calculated one, made by putting other elements into a structure from the Materials Project or the Crystallography Open Database and relaxing it with the learned potential PET-OMat"}, "ground_state": {"method": "r²SCAN+U", "program": "dft", "energy_above_hull_meV_per_atom": 15, "magnetic_order": "ferromagnetic", "kind_of_order_is_decided_in_this_method": false}, "notes_on_the_results": {"notes": ["In 10²¹ V/m², Vzz comes out as −16.1 (asymmetry 0.13) at Ce. That isn't given as a value, since the f shell may be partly filled, and this calculation can't be relied on for which of its orbitals are filled.", "By Löwdin's projections, Br's p orbital along the axis of Vzz holds 1.84 electrons, and the two across it 1.80 each on average. These counts move charge from anions to cations, so they compare only between sites with like neighbours, and to about 0.03 electron. In our tests an imbalance of under 0.2 electron followed the gradient poorly.", "Where the asymmetry is near 1, Vzz's sign and axis say little.", "The remaining notes are on the crystal's structure and ground state.", "The magnetic order is undecided, since the lowest states are too close to rank with confidence.", "The electrons with a U may settle in several states, and this is the lowest that a search found in this cell."]}, "run_times": {"this_property": ["r²SCAN+U single point with electric field gradients (12 atoms, 200 k-points, spin-polarised): 85 s on 16 vCPUs (Intel Xeon).", "r²SCAN+U single point (12 atoms, 200 k-points, spin-polarised): 78 s on 16 vCPUs (Intel Xeon).", "Together these used 43 vCPU-minutes."]}}